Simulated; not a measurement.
{"formula": "V2AuAl", "space_group": "I4/mmm", "property": "electric field gradients and quadrupole couplings", "method": {"name": "r²SCAN", "program": "dft", "known_error": "These runs use the DFT code's usual PAW data, as the ground state did."}, "notes": ["The gradients are for atoms at rest. Vzz is the tensor's principal value of largest size. A coupling is the size of eQVzz/h, for the isotope's tabulated quadrupole moment Q (Stone, IAEA, INDC(NDS)-0833, 2021).", "Spin–orbit coupling is left out, which can move the gradients at and beside Au. In our tests it moved some heavy elements' by next to nothing, and Bi's in Bi₂Se₃ by over half.", "The gradients are those of the magnetic state, whose order, uneven filling of the orbitals or slight distortion can give a site a gradient or an asymmetry that the structure's symmetry forbids. Where it makes a site's atoms differ, the largest is given. An NQR line leaves out the hyperfine field of that order, which would split it.", "The remaining notes are on the crystal's structure and ground state.", "r²SCAN can give a metal moments that are too large, or that the real one lacks, and can choose the wrong order.", "r²SCAN's large moments on V made several metals' volumes over 5% too large in our tests."], "caution": "Some of these results are doubtful; see the notes after them.", "structure": {"cell": {"a": 3.728, "c": 8.557}, "sites": [["V", "4d", 0, 0.5, 0.25], ["Au", "2a", 0, 0, 0], ["Al", "2b", 0, 0, 0.5]], "relaxed_in": "r²SCAN", "starting_structure": "a calculated one from the Alexandria database"}, "values": {"sites": {"V": {"Vzz_1e21_V_per_m2": -0.98, "asymmetry": 0.0, "isotope": "51V", "quadrupole_coupling_size_MHz": 1.23, "highest_NQR_line_MHz": 0.263}, "Au": {"Vzz_1e21_V_per_m2": -26.1, "asymmetry": 0.0, "Vzz_axis": "along c", "isotope": "197Au", "quadrupole_coupling_size_MHz": 346, "highest_NQR_line_MHz": 173}, "Al": {"Vzz_1e21_V_per_m2": -2.04, "asymmetry": 0.0, "isotope": "27Al", "quadrupole_coupling_size_MHz": 7.24, "highest_NQR_line_MHz": 2.17}}}, "ground_state": {"method": "r²SCAN", "program": "dft", "energy_above_hull_meV_per_atom": 0, "magnetic_order": "antiferromagnetic"}, "notes_on_the_results": {"notes": ["By Löwdin's projections in the DFT code, Au's d orbitals hold 9.51 electrons, and dxy + dx²−y² − (dxz + dyz)/2 − dz² is 0.00, with z along the axis of Vzz. These counts move charge from anions to cations, so they compare only between sites with like neighbours, and to about 0.03 electron. A positive imbalance makes Vzz more positive, but uneven p orbitals, which aren't counted, often outweigh it.", "The gradient at Au is less sure than the known error says. Those of linear gold(I) were 11 to 38% too small, and those of square-planar gold(III) up to 1.9 mm/s off, most of all where the measured one is near zero.", "At V and Al, a coarser mesh of k-points may change the gradient by up to a quarter, or by 0.04 × 10²¹ V/m² where it is small.", "The remaining notes are on the crystal's structure and ground state.", "The crystal's relaxation began in space group Immm with 4 atoms in the primitive cell, and ended within 0.03 Å of the higher symmetry of space group I4/mmm."]}, "run_times": {"this_property": ["r²SCAN single point with electric field gradients (4 atoms, 16,200 k-points, spin-polarised): 4.0 min on 16 vCPUs (Intel Xeon).", "r²SCAN single point with electric field gradients on a coarser k-mesh as a check (4 atoms, 6,912 k-points, spin-polarised): 4.7 min on 4 vCPUs (Intel Xeon).", "r²SCAN single point (4 atoms, 3,888 k-points, spin-polarised): 54 s on 16 vCPUs (AMD EPYC).", "Together these used 98 vCPU-minutes."]}}